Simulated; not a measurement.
{"formula": "NbMn4Pt15", "space_group": "P4/mmm", "property": "electric field gradients and quadrupole couplings", "method": {"name": "r²SCAN", "program": "dft", "known_error": "These runs use the DFT code's usual PAW data, as the ground state did."}, "notes": ["The gradients are for atoms at rest. Vzz is the tensor's principal value of largest size. A coupling is the size of eQVzz/h, for the isotope's tabulated quadrupole moment Q (Stone, IAEA, INDC(NDS)-0833, 2021). A site's number counts its element's sites in the structure's order.", "Spin–orbit coupling is left out, which can move the gradients at and beside Pt. In our tests it moved some heavy elements' by next to nothing, and Bi's in Bi₂Se₃ by over half.", "The gradients are those of the magnetic state, whose order, uneven filling of the orbitals or slight distortion can give a site a gradient or an asymmetry that the structure's symmetry forbids. Where it makes a site's atoms differ, the largest is given. An NQR line leaves out the hyperfine field of that order, which would split it.", "The remaining notes are on the crystal's structure and ground state.", "r²SCAN can give a metal moments that are too large, or that the real one lacks, and can choose the wrong order."], "caution": "Some of these results are doubtful; see the notes after them.", "structure": {"cell": {"a": 3.927, "c": 19.59}, "sites": [["Nb", "1a", 0, 0, 0], ["Mn", "2g", 0, 0, 0.2042], ["Mn", "2g", 0, 0, 0.4009], ["Pt", "1c", 0.5, 0.5, 0], ["Pt", "2e", 0, 0.5, 0.5], ["Pt", "2h", 0.5, 0.5, 0.2009], ["Pt", "2h", 0.5, 0.5, 0.4007], ["Pt", "4i", 0, 0.5, 0.0998], ["Pt", "4i", 0, 0.5, 0.3014]], "relaxed_in": "r²SCAN", "starting_structure": "a guess, made by putting other elements into another crystal's structure, and relaxing or resizing it with learned potentials"}, "values": {"sites": {"Nb": {"Vzz_1e21_V_per_m2": -0.48, "asymmetry": 0.0, "isotope": "93Nb", "quadrupole_coupling_size_MHz": 3.71, "highest_NQR_line_MHz": 0.618}, "Mn1": {"Vzz_1e21_V_per_m2": 0.42, "asymmetry": 0.0, "isotope": "55Mn", "quadrupole_coupling_size_MHz": 3.36, "highest_NQR_line_MHz": 1.01}, "Mn2": {"Vzz_1e21_V_per_m2": null}, "Pt1": {"Vzz_1e21_V_per_m2": -7.93, "asymmetry": 0.0, "Vzz_axis": "along c"}, "Pt2": {"Vzz_1e21_V_per_m2": -2.15, "asymmetry": 0.49, "Vzz_axis": "at right angles to c"}, "Pt3": {"Vzz_1e21_V_per_m2": -2.63, "asymmetry": 0.0, "Vzz_axis": "along c"}, "Pt4": {"Vzz_1e21_V_per_m2": -1.97, "asymmetry": 0.0, "Vzz_axis": "along c"}, "Pt5": {"Vzz_1e21_V_per_m2": -5.41, "asymmetry": 0.09, "Vzz_axis": "at right angles to c"}, "Pt6": {"Vzz_1e21_V_per_m2": -2.92, "asymmetry": 0.16, "Vzz_axis": "at right angles to c"}}}, "ground_state": {"method": "r²SCAN", "program": "dft", "energy_above_hull_meV_per_atom": 3, "magnetic_order": "ferromagnetic", "kind_of_order_is_decided_in_this_method": false}, "notes_on_the_results": {"notes": ["In 10²¹ V/m², Vzz comes out as under 0.005 in size at Mn2. That isn't given as a value, since it changes much with the k-points.", "At Pt2, a coarser mesh of k-points changes the gradient by 10%.", "At Pt4, a coarser mesh of k-points changes the gradient by 10%.", "By Löwdin's projections in the DFT code, Pt1's d orbitals hold 8.92 electrons, and dxy + dx²−y² − (dxz + dyz)/2 − dz² is −0.05, with z along the axis of Vzz; Pt5's d orbitals hold 8.96 electrons, and dxy + dx²−y² − (dxz + dyz)/2 − dz² is +0.02, with z along the axis of Vzz; Pt6's d orbitals hold 9.02 electrons, and dxy + dx²−y² − (dxz + dyz)/2 − dz² is +0.10, with z along the axis of Vzz. These counts move charge from anions to cations, so they compare only between sites with like neighbours, and to about 0.03 electron. A positive imbalance makes Vzz more positive, but uneven p orbitals, which aren't counted, often outweigh it.", "The gradient at Pt1, Pt2, Pt3, Pt4, Pt5 and Pt6 is what is left of large parts that cancel.", "At Nb and Mn1, a coarser mesh of k-points may change the gradient by up to a quarter, or by 0.04 × 10²¹ V/m² where it is small.", "We haven't compared a gradient at Pt1, Pt2, Pt3, Pt4, Pt5 and Pt6 with measurement, so the known error doesn't cover it.", "The remaining notes are on the crystal's structure and ground state.", "The magnetic order is undecided, since the lowest states are too close to rank with confidence."]}, "run_times": {"this_property": ["r²SCAN single point with electric field gradients (20 atoms, 676 k-points, spin-polarised): 1.8 min on 16 vCPUs (Intel Xeon).", "r²SCAN single point with electric field gradients on a coarser k-mesh as a check (20 atoms, 324 k-points, spin-polarised): 1.9 min on 16 vCPUs (Intel Xeon).", "r²SCAN single point (20 atoms, 784 k-points, spin-polarised): 2.3 min on 16 vCPUs (AMD EPYC).", "Together these used 95 vCPU-minutes."]}}